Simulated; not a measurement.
{"formula": "Na2TeBr6", "space_group": "R-3", "property": "refractive index and optical absorption", "method": {"name": "r²SCAN+rVV10 by independent particles, moved to HSE06's gap, without excitons, local fields, phonons or spin–orbit coupling", "program": "dft", "known_error": "In our tests on 54 crystals with direct gaps over 1.2 eV, it missed the refractive index measured below the gap by 3% on average, while Abbe numbers were about a quarter too high, and absorption near the edge was often only half the measured."}, "notes": ["Local fields would lower the index and the absorption most for light polarised perpendicular to its layers. In our tests on four layered semiconductors, that index less the one within the layers was 0.2 to 0.6 too high, so a large birefringence may be half the real one, and a small one many times too small or of the wrong sign.", "The onsets share the error of HSE06's gap. In our tests on 150 semiconductors to which it gave 1 to 4 eV, HSE06 missed the measured gap by 0.3 eV on average, and was up to about 1 eV too narrow in ionic ones.", "Coordinates of k are in the reciprocal axes of the conventional cell.", "The remaining notes are on the crystal's structure and ground state.", "The gap of a halide in r²SCAN+rVV10 is typically 25 to 35% too narrow, by our tests.", "With spin–orbit coupling a gap in r²SCAN+rVV10 is usually too narrow, so it needn't be nearer the real one than the gap without."], "caution": "Some of these results are doubtful; see the notes after them.", "values": {"refractive_index_at_long_wavelengths": 2.22, "electronic_permittivity": 4.91, "refractive_index_at_589_nm": 2.41, "refractive_index_at_589_nm_by_polarisation": {"across c": 2.41, "along c": 2.42}, "birefringence_at_long_wavelengths": 0.006, "birefringence_at_589_nm": 0.014, "abbe_number": 7.0, "onset_of_direct_absorption_at_1_per_μm_eV": 3.37, "onset_above_band_gap_eV": 0.15, "onset_of_direct_absorption_at_10_per_μm_eV": 3.37, "direct_absorption_at_589_nm_per_μm": 0, "efficiency_of_an_ideal_solar_cell_0.5_μm_thick_by_direct_absorption_percent": 1.8}, "structure": {"cell": {"a": 7.161, "c": 18.58}, "sites": [["Na", "6c", 0, 0, 0.3254], ["Te", "3a", 0, 0, 0], ["Br", "18f", 0.0164, 0.3187, 0.0851]], "relaxed_in": "r²SCAN+rVV10", "starting_structure": "a calculated one, made by putting other elements into a structure from the Materials Project or the Crystallography Open Database and relaxing it with the learned potential PET-OMat"}, "ground_state": {"method": "r²SCAN+rVV10", "program": "dft", "energy_above_hull_meV_per_atom": 0, "magnetic_order": "none"}, "notes_on_the_results": {"notes": ["Every transition is moved up by 0.47 eV, which makes the least direct gap 3.37 eV, as in HSE06. The band gap in HSE06 is 3.22 eV, and without phonons nothing is absorbed between the two.", "The transition across r²SCAN+rVV10's least direct gap, at a point near k = (0.28, 0.06, 0.39), is allowed: its Kane energy 2|p|²/m is 1.22 eV, as a mean over polarisations (1.5 across c and 0.71 along c).", "Up to 10 eV, the mean ε₂, smoothed by 0.1 eV, has peaks of 13 at 3.6 eV and 10 at 4.9 eV.", "Spin–orbit coupling, which is left out, narrows the least direct gap by 0.28 eV, and may move the onsets by as much. A solar cell's efficiency could be far from this one."]}, "run_times": {"this_property": ["HSE06 single point with band energies (9 atoms, 50 k-points, bands at 5 k-points): 17 s on 16 vCPUs (AMD EPYC).", "r²SCAN+rVV10 single point with independent-particle optics (9 atoms, 4×4×4 k-mesh, 87 bands, k·p interpolation between the k-points): 28 s on 4 vCPUs (Intel Xeon).", "r²SCAN+rVV10 single point with independent-particle optics (9 atoms, 4×4×4 k-mesh, 1 k-point for the optics, 21 empty bands): 29 s on 4 vCPUs (Intel Xeon).", "Together these used 8.3 vCPU-minutes."]}}